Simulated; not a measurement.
{"formula": "Li2RhGa", "space_group": "F-43m", "property": "optical response and colour of a metal", "method": {"name": "r²SCAN", "program": "dft", "known_error": "In our tests on 21 metals, its reflectance near 633 nm missed the measured one by 4 percentage points in the median, but by 19 to 28 in copper, TiN and AuAl₂, and in an earlier test by 38 in VN."}, "notes": ["The spectrum is that of independent particles, without local fields or spin–orbit coupling. The free electrons' damping isn't calculated, but taken as 0.1 eV. The transitions between bands are smeared by 0.1 eV, and their lifetimes, which would smooth peaks and dips, are left out.", "A reflectance is a flat surface's at normal incidence, and the colour is that of its mirror reflection in daylight. They and ε are means over polarisations. The film is free-standing and has that mean ε, and the sunlight is AM1.5G. The sphere is far smaller than the wavelength, and a value for a range is a mean over photon energy.", "The lowest plasmon is taken as the first energy at which ε₁ rises through zero with an ε₂ under 2, or under 5 if that zero is sharp. The strongest peak of energy loss can lie far higher."], "structure": {"cell": {"a": 5.942}, "sites": [["Li", "4a", 0, 0, 0], ["Li", "4c", 0.25, 0.25, 0.25], ["Rh", "4b", 0.5, 0.5, 0.5], ["Ga", "4d", 0.75, 0.75, 0.75]], "relaxed_in": "r²SCAN", "starting_structure": "a measured one from the Crystallography Open Database"}, "values": {"unscreened_plasma_energy_of_free_electrons_eV": 6.68, "lowest_plasmon_eV": 5.59, "interband_onset_eV": null, "reflectance_percent": {"450 nm": 59, "550 nm": 65, "633 nm": 67, "650 nm": 67}, "permittivity_at_633_nm": {"ε1": -11, "ε2": 14}, "interband_ε2": {"0.5 eV": 37, "0.75 eV": 44, "1 eV": 20, "1.25 eV": 17, "1.5 eV": 13, "2 eV": 13, "3 eV": 7.2, "5 eV": 2.6}, "plasmonic_quality_−ε1/ε2_at_633_nm": 0.76, "colour_CIELAB": {"L*": 84, "a*": 0, "b*": 5, "C*": 5}, "sunlight_absorbed_by_an_opaque_piece_percent": 28, "daylight_through_a_10_nm_film_percent": 32, "absorption_of_a_small_sphere_in_water_um2_per_um3": {"400 to 700 nm": 24, "700 to 1350 nm": 4.7}, "mean_interband_ε2_from_800_to_2500_nm": 28}, "ground_state": {"method": "r²SCAN", "program": "dft", "energy_above_hull_meV_per_atom": 0, "magnetic_order": "none"}, "notes_on_the_results": {"notes": ["With the transitions between bands, the lowest plasmon lies at 5.59 eV, where the mean ε₁ rises through zero and ε₂, with the free electrons' part, is 1.9.", "Up to 8 eV, the mean ε₂ of the transitions between bands has local peaks of 60 at 0.6 eV and 2.7 at 6.0 eV. It is already over 1 at 0.3 eV, the lowest energy that is looked at, so no onset is given. A clear window, in which it stays under 1 just above the plasmon, is looked for only where the plasmon lies under 5 eV.", "Between 0.5 and 5 eV, a small sphere of it in water absorbs with its most prominent peak at 4.92 eV, where its cross-section for each volume is 156 μm² per μm³ and ε is −2.2 + 2.8i. The sphere's plasmon needs ε₁ near −3.5 and a small ε₂."]}, "run_times": {"this_property": ["r²SCAN single point with independent-particle optics (4 atoms, 10×10×10 k-mesh, 23 empty bands): 27 s on 4 vCPUs (AMD EPYC)."]}}